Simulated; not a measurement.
{"formula": "Hf2N2Se", "space_group": "P-3m1", "property": "band gap under pressure", "method": {"name": "r²SCAN, from cells of slightly less and more volume with the shape and atoms relaxed, at 0 K", "program": "dft", "known_error": "In our tests of r²SCAN on nine mostly stiff crystals without moments, the gap's dE/d ln V was on average 1.0 eV from the measured one and its dE/dP 7 meV per GPa, though a soft crystal's error per GPa can be many times that."}, "notes": ["The slopes leave out spin–orbit coupling, which can change them."], "caution": "Some of these results are doubtful; see the notes after them.", "values": {"gap_slope_with_pressure_meV_per_GPa": -0.9, "gap_slope_with_log_volume_eV": 0.14, "least_direct_gap_slope_with_log_volume_eV": -1.1, "hydrostatic_bulk_modulus_GPa": 167}, "structure": {"cell": {"a": 3.611, "c": 6.631}, "sites": [["Hf", "2d", "1/3", "2/3", 0.3049], ["N", "2d", "1/3", "2/3", 0.6308], ["Se", "1a", 0, 0, 0]], "relaxed_in": "r²SCAN", "starting_structure": "a calculated one from the Materials Project"}, "ground_state": {"method": "r²SCAN", "program": "dft", "energy_above_hull_meV_per_atom": 14, "band_gap_eV": 0.94, "band_gap_with_spin_orbit_eV": 0.86, "magnetic_order": "none"}, "notes_on_the_results": {"notes": ["With 2% less and more volume (steps of 0.02 in ln V), and the shape and atoms relaxed, the pressure changes by +3.50 and −3.20 GPa, which is a bulk modulus of 167 GPa. Each 1% of volume changes a by 0.31% and c by 0.39%.", "The r²SCAN gap changes by −3 meV when squeezed and by +2 meV when stretched, so dE/d ln V is 0.14 eV and dE/dP is −0.9 meV per GPa.", "The least direct gap changes by +21 meV when squeezed and by −23 meV when stretched, so its dE/d ln V is −1.10 eV and its dE/dP is 6.6 meV per GPa.", "A slope of under 1 eV in the volume is within the method's error, so even its sign is unsure.", "The remaining notes are on the crystal's structure and ground state.", "The crystal lies 14 meV per atom above another structure of this formula, one built by analogy with a form of Zr₂N₂Se, in space group P6_3/mmc.", "At its size, the gap in r²SCAN is typically 20 to 40% too narrow, by our tests, and can be under half the real one."]}, "run_times": {"this_property": ["r²SCAN relaxation in a fixed cell, 5 runs (5 atoms, 576 k-points): from 9 s (1 step) to 17 s (4 steps) on 4 vCPUs (AMD EPYC), summing to 66 s.", "r²SCAN single point with band energies, 3 runs (5 atoms, 375 k-points, bands at 39 k-points): 8 to 9 s each on 4 vCPUs (AMD EPYC), summing to 25 s.", "Together these used 6.1 vCPU-minutes."]}}